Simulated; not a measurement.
{"material": "Al₃Sc(111) on WO₃(010) (monoclinic tungsten trioxide structure)", "family": "metal films on ceramics with which they would react", "design": {"metal": "Al3Sc(111)", "substrate": "WO3(010)"}, "interface": "Al₃Sc(111) on WO₃(010) (monoclinic tungsten trioxide structure)", "metal_structure": "L1₂", "model": "A clean film on a clean face, at 0 K. It is strained to a common cell with at least six of its atoms to a layer, and never to a smaller one or a multiple of that, even where the two lattices match, so it usually meets the face at many different sites. The work of adhesion is the work to part them, or twice the metal's surface energy if that is less. The contact angle follows from it by the Young–Dupré equation.", "method": "r²SCAN+rVV10 with PAW at 450 eV, in the DFT code. The learned potential PET-MAD searched for the face's reconstruction and the film's placing, and DFT relaxed the lowest that it found, with the ceramic's lower half held and the film's outer layers rigid. There is no dipole correction. Each material's crystal and surface energy, and an insulator's band edges, were calculated once beforehand, and aren't among this design's timed runs.", "check_against_measurements": {"summary": "This method failed its check. On 45 pairs that would react, changes in the work of adhesion were 1.3 J/m² from those of liquid drops, mostly read at second hand, where 0.45 was allowed and predicting none gives 0.94. Under half of the large changes had the right sign. The drops' works were divided by 0.78, for temperature. A real drop lies on the products of its reaction, while this film lies on the unreacted crystal. The angle was not scored, and the height and any barrier are unchecked.", "properties": {}}, "warnings": ["To fit the cell, the film is strained by over 7% in one direction, far more than a thick film would hold. The work to part is that strained film's, while the metal's surface energy, which sets the contact angle and caps the work of adhesion, is the unstrained one.", "A barrier below about 1 eV may be no barrier at all, since r²SCAN's Fermi level stops near its own conduction edge, which lies up to 0.8 eV below HSE06's.", "There is no Hubbard U, and no spin unless the metal is a magnet, so electrons that pass to the oxide's cations are poorly described.", "The film is perfectly ordered, and none of its elements is let gather at a face. Its contact angle is only formal."], "caution": "Some of these results are doubtful; see the notes after them.", "work_of_adhesion_J_per_m2": 1.67, "work_to_part_J_per_m2": 1.67, "work_to_part_before_sides_relax_J_per_m2": 4.5, "work_to_part_by_PET_MAD_J_per_m2": 1.48, "given_back_as_sides_relax_J_per_m2": {"film": 0.21, "ceramic": 2.61}, "contact_angle_degrees": 83, "metal_surface_energy_J_per_m2": 1.5, "ceramic_surface_energy_mean_of_both_faces_J_per_m2": 0.78, "first_layer_above_highest_ceramic_atom_angstrom": 0.91, "first_layer_to_nearest_ceramic_atom": {"Al–O": {"least_angstrom": 1.84, "mean_angstrom": 2.35, "film_atoms": 12, "film_atoms_near_the_least": 7, "near_means_within_angstrom": 0.35}, "Al–W": {"least_angstrom": 3.04, "mean_angstrom": 3.47, "film_atoms": 12, "film_atoms_near_the_least": 3, "near_means_within_angstrom": 0.35}, "Sc–O": {"least_angstrom": 2.06, "mean_angstrom": 2.11, "film_atoms": 4, "film_atoms_near_the_least": 4, "near_means_within_angstrom": 0.35}, "Sc–W": {"least_angstrom": 3.34, "mean_angstrom": 3.46, "film_atoms": 4, "film_atoms_near_the_least": 4, "near_means_within_angstrom": 0.35}}, "in_the_top_angstrom_of_a_cell_of_the_bare_face": "2 O", "area_angstrom2": 110.9, "film_principal_strains": [0.0449, -0.0799], "angle_as_laid_between_film_shortest_in_plane_bond_and_face_shortest_repeat_degrees": 19.4, "k_mesh": [3, 3, 1], "electron_barrier_with_HSE06_edges_eV": -0.06, "ceramic_HSE06_gap_on_its_mesh_eV": 3.1, "barrier_range_over_the_middle_atoms_eV": 1.06, "barrier_definition": "The bulk's HSE06 conduction edge, lined up on the electrostatic potential at the slab's middle atoms, less the slab's r²SCAN+rVV10 Fermi level. The range is the span of those atoms' line-ups. That span is between single sites of a thin, relaxed slab, and isn't the mean's error. In 173 test designs the innermost atoms alone moved the mean by at most about 0.25 eV.", "bulk_HSE06_and_r2SCAN_edges_seconds_on_16_CPUs": 1172, "crystals": ["WO₃ is indexed in P21/c, with a = 7.277 Å, b = 7.432 Å, c = 10.402 Å, β = 132.9°, as DFT relaxed it. It started from the Crystallography Open Database's entry 2106382, which PET-MAD relaxed first.", "Al₃Sc is indexed in Pm-3m, with a = 4.079 Å, as DFT relaxed it. It started from the Materials Project's entry mp-2121, which PET-MAD relaxed first."], "structure_relaxed_by_PET_MAD": {"cell_angstrom": [[-10.402, 0.0, 0.0], [-0.491, -10.657, 0.0], [0.0, 0.0, 34.975]], "elements": ["O", "O", "O", "O", "O", "O", "O", "O", "O", "O", "W", "W", "O", "O", "W", "W", "W", "W", "O", "O", "W", "W", "O", "O", "O", "O", "O", "O", "O", "O", "O", "O", "O", "O", "O", "O", "O", "O", "O", "O", "O", "O", "W", "W", "O", "O", "W", "W", "W", "W", "O", "O", "W", "W", "O", "O", "O", "O", "O", "O", "O", "O", "O", "O", "O", "O", "O", "O", "O", "O", "O", "O", "O", "O", "W", "W", "O", "O", "W", "W", "W", "W", "O", "O", "W", "W", "O", "O", "O", "O", "O", "O", "O", "O", "O", "O", "O", "O", "O", "O", "O", "O", "O", "O", "O", "O", "W", "W", "O", "O", "W", "W", "W", "W", "O", "O", "W", "W", "O", "O", "O", "O", "O", "O", "O", "O", "O", "O", "Al", "Al", "Al", "Al", "Al", "Al", "Al", "Al", "Al", "Al", "Al", "Al", "Sc", "Sc", "Sc", "Sc", "Al", "Al", "Al", "Al", "Al", "Al", "Al", "Al", "Al", "Al", "Al", "Al", "Sc", "Sc", "Sc", "Sc", "Al", "Al", "Al", "Al", "Al", "Al", "Al", "Al", "Al", "Al", "Al", "Al", "Sc", "Sc", "Sc", "Sc", "Al", "Al", "Al", "Al", "Al", "Al", "Al", "Al", "Al", "Al", "Al", "Al", "Sc", "Sc", "Sc", "Sc"], "positions_angstrom": [[-8.377, -10.39, 5.506], [-2.93, -5.062, 5.506], [-5.122, -7.87, 5.5], [-10.078, -2.541, 5.5], [-6.612, -3.973, 7.449], [-1.656, -9.302, 7.449], [-1.372, -1.205, 7.168], [-6.818, -6.534, 7.168], [-6.393, -1.299, 7.172], [-1.437, -6.628, 7.172], [-2.588, -0.074, 7.977], [-8.034, -5.403, 7.977], [-6.759, -9.204, 7.33], [-1.313, -3.875, 7.33], [-5.461, -2.696, 7.947], [-0.505, -8.024, 7.947], [-5.316, -7.783, 7.171], [-10.271, -2.454, 7.171], [-3.939, -1.248, 7.955], [-9.386, -6.576, 7.955], [-8.098, -10.426, 7.167], [-2.652, -5.098, 7.167], [-4.166, -9.262, 7.634], [-9.122, -3.933, 7.634], [-9.434, -9.123, 7.674], [-3.988, -3.794, 7.674], [-4.087, -6.492, 7.599], [-9.043, -1.163, 7.599], [-5.77, -2.612, 9.642], [-0.814, -7.94, 9.642], [-2.152, -0.018, 9.65], [-7.598, -5.347, 9.65], [-7.841, -10.633, 9.49], [-2.395, -5.304, 9.49], [-5.746, -7.77, 9.48], [-0.299, -2.441, 9.48], [-4.104, -1.154, 11.272], [-9.55, -6.483, 11.272], [-4.126, -9.114, 11.218], [-9.081, -3.785, 11.218], [-9.368, -9.124, 11.185], [-3.922, -3.795, 11.185], [-2.76, -0.066, 11.748], [-8.206, -5.394, 11.748], [-9.214, -1.071, 11.279], [-4.259, -6.399, 11.279], [-5.391, -2.744, 11.793], [-0.436, -8.072, 11.793], [-5.416, -7.758, 11.188], [-10.371, -2.43, 11.188], [-1.587, -9.434, 11.836], [-6.543, -4.106, 11.836], [-8.059, -10.465, 11.204], [-2.613, -5.136, 11.204], [-1.448, -1.425, 11.801], [-6.894, -6.754, 11.801], [-6.691, -1.37, 11.801], [-1.736, -6.699, 11.801], [-6.713, -9.351, 11.624], [-1.267, -4.022, 11.624], [-4.888, -2.607, 13.429], [-10.335, -7.936, 13.429], [-3.487, -10.547, 13.436], [-8.442, -5.219, 13.436], [-8.688, -10.547, 13.567], [-3.242, -5.219, 13.567], [-5.134, -7.936, 13.574], [-10.089, -2.607, 13.574], [-6.447, -4.101, 15.241], [-1.487, -9.428, 15.242], [-1.562, -1.452, 15.154], [-7.015, -6.78, 15.216], [-6.709, -1.486, 15.164], [-1.75, -6.82, 15.235], [-2.93, -10.488, 15.486], [-7.898, -5.149, 15.482], [-6.739, -9.488, 15.279], [-1.321, -4.162, 15.264], [-5.164, -2.483, 15.475], [-10.596, -7.825, 15.496], [-5.636, -8.068, 15.221], [-0.211, -2.746, 15.207], [-4.074, -1.068, 15.573], [-9.537, -6.385, 15.6], [-7.958, -0.082, 15.252], [-3.011, -5.411, 15.26], [-4.122, -9.106, 15.755], [-9.078, -3.756, 15.68], [-9.248, -9.078, 15.673], [-3.854, -3.772, 15.757], [-4.414, -6.458, 15.63], [-9.353, -1.119, 15.702], [-5.55, -2.463, 17.349], [-0.412, -8.012, 17.391], [-2.707, -10.718, 17.346], [-7.795, -5.21, 17.375], [-7.529, -0.013, 17.448], [-2.717, -5.567, 17.438], [-5.732, -7.778, 17.416], [-0.335, -2.648, 17.371], [-4.012, -1.155, 19.193], [-9.408, -6.538, 19.101], [-4.108, -9.143, 19.073], [-9.271, -3.79, 19.842], [-9.275, -9.294, 19.909], [-4.008, -3.896, 19.105], [-2.968, -10.593, 19.183], [-8.002, -5.253, 19.218], [-9.218, -1.222, 19.154], [-4.237, -6.548, 19.852], [-5.262, -2.585, 19.157], [-10.657, -7.956, 19.224], [-5.563, -7.976, 19.138], [-0.161, -2.615, 19.099], [-1.484, -9.447, 19.422], [-6.622, -3.932, 19.414], [-7.736, -0.021, 19.174], [-2.791, -5.339, 19.169], [-1.427, -1.464, 19.782], [-6.856, -6.646, 19.519], [-6.708, -1.4, 20.019], [-1.615, -6.794, 19.505], [-6.725, -9.405, 19.412], [-1.415, -4.077, 19.366], [-4.962, -2.625, 21.295], [-10.44, -7.626, 21.379], [-3.295, -10.414, 21.262], [-8.22, -5.45, 21.294], [-17.086, -5.122, 22.368], [-11.688, -2.484, 22.492], [-17.131, -10.356, 22.534], [-11.994, -7.739, 22.405], [-17.165, -2.179, 21.799], [-12.16, -10.461, 22.374], [-17.132, -7.814, 22.412], [-12.074, -5.057, 22.239], [-14.58, -3.909, 22.353], [-9.408, -1.163, 22.382], [-14.691, -9.144, 22.269], [-9.314, -6.504, 22.326], [-9.231, -3.813, 22.133], [-14.27, -1.196, 22.343], [-9.325, -9.202, 22.23], [-14.561, -6.511, 22.024], [-10.258, -5.136, 24.588], [-15.289, -2.455, 24.754], [-10.398, -10.455, 24.743], [-15.496, -7.771, 24.682], [-10.054, -2.48, 24.72], [-15.568, -10.438, 24.742], [-10.305, -7.802, 24.735], [-15.409, -5.125, 24.718], [-7.545, -3.813, 24.642], [-12.549, -1.083, 24.72], [-7.73, -9.14, 24.756], [-12.87, -6.392, 24.653], [-12.786, -3.745, 24.802], [-7.396, -1.134, 24.703], [-12.942, -9.075, 24.774], [-7.676, -6.477, 24.801], [-8.363, -2.431, 27.12], [-13.932, -10.424, 27.12], [-8.608, -7.76, 27.12], [-13.686, -5.095, 27.12], [-8.485, -5.095, 27.12], [-13.564, -2.431, 27.12], [-8.731, -10.424, 27.12], [-13.809, -7.76, 27.12], [-11.024, -3.763, 27.12], [-16.103, -1.099, 27.12], [-11.27, -9.092, 27.12], [-16.348, -6.427, 27.12], [-16.225, -3.763, 27.12], [-10.902, -1.099, 27.12], [-16.471, -9.092, 27.12], [-11.147, -6.427, 27.12], [-17.153, -5.095, 29.475], [-11.83, -2.431, 29.475], [-17.399, -10.424, 29.475], [-12.075, -7.76, 29.475], [-17.031, -2.431, 29.475], [-12.198, -10.424, 29.475], [-17.276, -7.76, 29.475], [-11.953, -5.095, 29.475], [-14.492, -3.763, 29.475], [-9.168, -1.099, 29.475], [-14.737, -9.092, 29.475], [-9.414, -6.427, 29.475], [-9.291, -3.763, 29.475], [-14.369, -1.099, 29.475], [-9.536, -9.092, 29.475], [-14.614, -6.427, 29.475]]}, "structure_relaxed_by_DFT": {"cell_angstrom": [[-10.402, 0.0, 0.0], [-0.491, -10.657, 0.0], [0.0, 0.0, 34.975]], "elements": ["O", "O", "O", "O", "O", "O", "O", "O", "O", "O", "W", "W", "O", "O", "W", "W", "W", "W", "O", "O", "W", "W", "O", "O", "O", "O", "O", "O", "O", "O", "O", "O", "O", "O", "O", "O", "O", "O", "O", "O", "O", "O", "W", "W", "O", "O", "W", "W", "W", "W", "O", "O", "W", "W", "O", "O", "O", "O", "O", "O", "O", "O", "O", "O", "O", "O", "O", "O", "O", "O", "O", "O", "O", "O", "W", "W", "O", "O", "W", "W", "W", "W", "O", "O", "W", "W", "O", "O", "O", "O", "O", "O", "O", "O", "O", "O", "O", "O", "O", "O", "O", "O", "O", "O", "O", "O", "W", "W", "O", "O", "W", "W", "W", "W", "O", "O", "W", "W", "O", "O", "O", "O", "O", "O", "O", "O", "O", "O", "Al", "Al", "Al", "Al", "Al", "Al", "Al", "Al", "Al", "Al", "Al", "Al", "Sc", "Sc", "Sc", "Sc", "Al", "Al", "Al", "Al", "Al", "Al", "Al", "Al", "Al", "Al", "Al", "Al", "Sc", "Sc", "Sc", "Sc", "Al", "Al", "Al", "Al", "Al", "Al", "Al", "Al", "Al", "Al", "Al", "Al", "Sc", "Sc", "Sc", "Sc", "Al", "Al", "Al", "Al", "Al", "Al", "Al", "Al", "Al", "Al", "Al", "Al", "Sc", "Sc", "Sc", "Sc"], "positions_angstrom": [[-8.377, -10.39, 5.506], [-2.93, -5.062, 5.506], [-5.122, -7.87, 5.5], [-10.078, -2.541, 5.5], [-6.612, -3.973, 7.449], [-1.656, -9.302, 7.449], [-1.372, -1.205, 7.168], [-6.818, -6.534, 7.168], [-6.393, -1.299, 7.172], [-1.437, -6.628, 7.172], [-2.588, -0.074, 7.977], [-8.034, -5.403, 7.977], [-6.759, -9.204, 7.33], [-1.313, -3.875, 7.33], [-5.461, -2.696, 7.947], [-0.505, -8.024, 7.947], [-5.316, -7.783, 7.171], [-10.271, -2.454, 7.171], [-3.939, -1.248, 7.955], [-9.386, -6.576, 7.955], [-8.098, -10.426, 7.167], [-2.652, -5.098, 7.167], [-4.166, -9.262, 7.634], [-9.122, -3.933, 7.634], [-9.434, -9.123, 7.674], [-3.988, -3.794, 7.674], [-4.087, -6.492, 7.599], [-9.043, -1.163, 7.599], [-5.77, -2.612, 9.642], [-0.814, -7.94, 9.642], [-2.152, -0.018, 9.65], [-7.598, -5.347, 9.65], [-7.841, -10.633, 9.49], [-2.395, -5.304, 9.49], [-5.746, -7.77, 9.48], [-0.299, -2.441, 9.48], [-4.104, -1.154, 11.272], [-9.55, -6.483, 11.272], [-4.126, -9.114, 11.218], [-9.081, -3.785, 11.218], [-9.368, -9.124, 11.185], [-3.922, -3.795, 11.185], [-2.76, -0.066, 11.748], [-8.206, -5.394, 11.748], [-9.214, -1.071, 11.279], [-4.259, -6.399, 11.279], [-5.391, -2.744, 11.793], [-0.436, -8.072, 11.793], [-5.416, -7.758, 11.188], [-10.371, -2.43, 11.188], [-1.587, -9.434, 11.836], [-6.543, -4.106, 11.836], [-8.059, -10.465, 11.204], [-2.613, -5.136, 11.204], [-1.448, -1.425, 11.801], [-6.894, -6.754, 11.801], [-6.691, -1.37, 11.801], [-1.736, -6.699, 11.801], [-6.713, -9.351, 11.624], [-1.267, -4.022, 11.624], [-4.888, -2.607, 13.429], [-10.335, -7.936, 13.429], [-3.487, -10.547, 13.436], [-8.442, -5.219, 13.436], [-8.688, -10.547, 13.567], [-3.242, -5.219, 13.567], [-5.134, -7.936, 13.574], [-10.089, -2.607, 13.574], [-6.449, -4.095, 15.273], [-1.48, -9.454, 15.282], [-1.571, -1.486, 15.136], [-7.015, -6.776, 15.21], [-6.735, -1.479, 15.155], [-1.765, -6.838, 15.226], [-2.948, -10.531, 15.519], [-7.93, -5.182, 15.498], [-6.735, -9.492, 15.281], [-1.298, -4.186, 15.256], [-5.202, -2.511, 15.5], [-10.627, -7.849, 15.513], [-5.621, -8.076, 15.233], [-0.2, -2.756, 15.206], [-4.089, -1.068, 15.609], [-9.548, -6.373, 15.624], [-7.967, -0.076, 15.25], [-3.017, -5.404, 15.269], [-4.102, -9.103, 15.728], [-9.061, -3.727, 15.698], [-9.234, -9.061, 15.673], [-3.842, -3.756, 15.74], [-4.428, -6.444, 15.648], [-9.376, -1.098, 15.709], [-5.58, -2.469, 17.365], [-0.422, -8.036, 17.394], [-2.71, -10.75, 17.366], [-7.808, -5.2, 17.385], [-7.533, -0.007, 17.453], [-2.701, -5.538, 17.42], [-5.738, -7.838, 17.409], [-0.385, -2.66, 17.385], [-4.064, -1.133, 19.218], [-9.478, -6.504, 19.078], [-4.06, -9.106, 19.047], [-9.268, -3.796, 19.785], [-9.247, -9.24, 19.855], [-3.991, -3.89, 19.054], [-2.981, -10.596, 19.193], [-8.031, -5.275, 19.208], [-9.275, -1.194, 19.15], [-4.284, -6.533, 19.82], [-5.278, -2.616, 19.162], [-10.678, -7.968, 19.219], [-5.57, -7.998, 19.145], [-0.181, -2.616, 19.103], [-1.451, -9.513, 19.442], [-6.606, -3.98, 19.448], [-7.743, -0.023, 19.169], [-2.8, -5.355, 19.16], [-1.501, -1.508, 19.791], [-6.913, -6.696, 19.446], [-6.749, -1.441, 19.997], [-1.707, -6.882, 19.466], [-6.692, -9.465, 19.446], [-1.405, -4.125, 19.407], [-4.986, -2.679, 21.268], [-10.434, -7.584, 21.346], [-3.306, -10.364, 21.274], [-8.224, -5.46, 21.293], [-17.09, -5.141, 22.345], [-11.658, -2.436, 22.451], [-17.152, -10.369, 22.531], [-11.946, -7.692, 22.413], [-17.185, -2.179, 21.771], [-12.146, -10.418, 22.338], [-17.111, -7.828, 22.339], [-12.067, -5.004, 22.2], [-14.585, -3.928, 22.347], [-9.368, -1.141, 22.311], [-14.735, -9.151, 22.294], [-9.348, -6.472, 22.34], [-9.246, -3.803, 22.095], [-14.306, -1.207, 22.219], [-9.328, -9.184, 22.167], [-14.566, -6.514, 21.979], [-10.263, -5.13, 24.572], [-15.284, -2.443, 24.706], [-10.406, -10.453, 24.702], [-15.493, -7.769, 24.652], [-10.04, -2.472, 24.681], [-15.556, -10.433, 24.713], [-10.282, -7.798, 24.724], [-15.405, -5.13, 24.719], [-7.519, -3.812, 24.602], [-12.525, -1.048, 24.654], [-7.702, -9.142, 24.724], [-12.845, -6.362, 24.635], [-12.784, -3.716, 24.734], [-7.405, -1.14, 24.664], [-12.922, -9.034, 24.716], [-7.673, -6.477, 24.739], [-8.334, -2.416, 27.083], [-13.903, -10.409, 27.083], [-8.579, -7.744, 27.083], [-13.657, -5.08, 27.083], [-8.456, -5.08, 27.083], [-13.534, -2.416, 27.083], [-8.702, -10.409, 27.083], [-13.78, -7.744, 27.083], [-10.996, -3.748, 27.083], [-16.074, -1.084, 27.083], [-11.241, -9.077, 27.083], [-16.319, -6.412, 27.083], [-16.196, -3.748, 27.083], [-10.873, -1.084, 27.083], [-16.442, -9.077, 27.083], [-11.118, -6.412, 27.083], [-17.124, -5.08, 29.438], [-11.801, -2.416, 29.438], [-17.37, -10.409, 29.438], [-12.046, -7.744, 29.438], [-17.002, -2.416, 29.438], [-12.169, -10.409, 29.438], [-17.247, -7.744, 29.438], [-11.924, -5.08, 29.438], [-14.463, -3.748, 29.438], [-9.139, -1.084, 29.438], [-14.708, -9.077, 29.438], [-9.385, -6.412, 29.438], [-9.262, -3.748, 29.438], [-14.34, -1.084, 29.438], [-9.507, -9.077, 29.438], [-14.585, -6.412, 29.438]]}, "notes_on_the_results": {"known_limit": "The size of a negative barrier is unsure. Such a value says only that this method finds no barrier, with r²SCAN+rVV10's Fermi level above even HSE06's bulk conduction edge. Electrons can then enter the ceramic and bend its bands over 1 to 3 nm, so the value depends on the depth at which it's read, which here is the middle of a thin slab. On TiO₂ and titanates, and less so on NaTaO₃ and WO₃, a negative value may come more from the line-up than from bending, as it depends on which atoms place the edge. Which atoms place the edge correctly wasn't established.", "warnings": ["The ceramic itself would cleave for less than the work of adhesion, at 1.57 J/m².", "By PET-MAD's energies of known phases, these two would react, by 1.19 eV an atom. This is their contact before any new phase has grown."]}, "run_times": ["search of a film's placings with PET-MAD (192 atoms): 221 s on 16 vCPUs (Intel Xeon).", "r²SCAN+rVV10 relaxation of a slab, 6 runs (64 to 192 atoms): 42 to 1,958 s each on 16 vCPUs (AMD EPYC).", "r²SCAN+rVV10 levels of a slab (192 atoms): 192 s on 16 vCPUs (AMD EPYC)."]}